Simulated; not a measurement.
{"formula": "LuMnO3", "space_group": "Pnma", "property": "orbital make-up of the electronic states", "method": {"name": "r²SCAN+U (U = 1.7 eV on Mn), with Löwdin's projections of the states", "program": "our DFT code", "known_error": "In our tests on eleven compounds of Cr to Ni, VASP's U, which acts on other orbitals than our DFT code's, gave the d states 1 to 9 points more of the valence edge, in one made the lowest empty state another band's, and moved the d states' centre up by up to 0.4 eV and the anion's p down by up to 0.6 in the five where those were compared, while another choice of orbitals often changes a share by 10 to 60% of itself."}, "notes": ["Our DFT code projects the states on free atoms' orbitals, made orthogonal by Löwdin's method, and our own script averages over energy, so counts and shares are approximate.", "A shell's centre is the mean energy of the middle 80% of its filled states, over all its element's atoms, and its marks are the means around their 10% and 90% points. Its count includes its share of the bonds, so a formally empty shell has one too.", "What a shell has below the lowest energy that is counted, as in the 2s bands of N, O and F, is left out, so its count can be short.", "Energies are from the valence-band top, and states are counted down to −12 eV. A shell may have gaps between its marks, so its centre is a mean and needn't be a level. Weight in a distant band can pull a mark far out, and the centre too.", "The U lowers the filled states of the shell that it acts on and raises the empty ones, so these figures depend on its size.", "The shares of the highest filled and the lowest empty state are means over any states that are degenerate with them. Those within 0.3 eV can differ, since a flatter band nearby can outweigh that state.", "The rest of the states lies in shells that aren't named, such as most elements' outer s, or in no orbital, as between the atoms. Most metals' empty p shells aren't projected on, so their neighbours' counts and shares take in part of that weight.", "The d shell of Lu is wide enough to take in part of the neighbours' states, so its weight in the filled states can be too high.", "r²SCAN puts Lu's filled 4f levels too high, so their centre is too shallow.", "These states are calculated without spin–orbit coupling, which would split Lu 4f.", "The remaining notes are on the crystal's structure and ground state.", "A real form can lie above another if it is made at high pressure or temperature. DFT can also misrank two forms, as r²SCAN puts rutile above anatase, and hcp Co above bcc.", "In our tests on oxides, the gap in r²SCAN with a U missed measured ones by 0.5 eV on average, and was about as often too wide as too narrow.", "r²SCAN+U can choose the wrong magnetic order, or give one to a crystal that really has none."], "caution": "The crystal's structure or ground state is in some doubt; see the notes after the results.", "structure": {"cell": {"a": 5.775, "b": 7.327, "c": 5.205}, "sites": [["Lu", "4c", 0.0849, 0.25, 0.4808], ["Mn", "4a", 0, 0, 0], ["O", "4c", 0.4536, 0.25, 0.6252], ["O", "8d", 0.1707, 0.5586, 0.6974]], "relaxed_in": "r²SCAN+U (U = 1.7 eV on Mn)", "starting_structure": "a calculated one from the Materials Project"}, "values": {"filled_shells": {"Lu 5d": {"electrons_per_atom": 1.2, "centre_eV": -4.55, "lower_mark_eV": -6.4, "upper_mark_eV": -2.4}, "Lu 4f": {"electrons_per_atom": 14.0, "centre_eV": -3.53, "lower_mark_eV": -3.9, "upper_mark_eV": -3.0}, "Mn 3d": {"electrons_per_atom": 4.9, "centre_eV": -4.3, "lower_mark_eV": -6.5, "upper_mark_eV": -1.6}, "O 2p": {"electrons_per_atom": 5.0, "centre_eV": -4.0, "lower_mark_eV": -6.2, "upper_mark_eV": -2.0}}, "shares_within_0.3_eV_of_the_valence_band_top_percent": {"O 2p": 50, "Mn 3d": 42, "Lu 5d": 2, "the rest": 6}, "shares_within_0.3_eV_of_the_conduction_band_bottom_percent": {"Mn 3d": 57, "O 2p": 31, "Lu 5d": 3, "the rest": 9}, "shares_of_the_highest_filled_state_percent": {"O 2p": 50, "Mn 3d": 42, "Lu 5d": 1, "the rest": 7}, "shares_of_the_lowest_empty_state_percent": {"Mn 3d": 59, "O 2p": 28, "Lu 5d": 3, "the rest": 10}, "other_spins_edge_below_the_valence_band_top_eV": 1.75, "other_spins_edge_above_the_conduction_band_bottom_eV": 1.94, "top_and_bottom_have_opposite_spins": false}, "ground_state": {"method": "r²SCAN+U", "program": "our DFT code", "energy_above_hull_meV_per_atom": 34, "magnetic_order": "ferromagnetic"}, "notes_on_the_results": {"notes": ["The remaining notes are on the crystal's structure and ground state.", "The crystal lies 34 meV per atom above another structure of this formula, a measured one (COD 2200582) in space group P6_3cm.", "The gap depends on the magnetic order: on the k-points of the final runs in r²SCAN+U, an order with opposed spins at +4.3 meV per Mn has a gap about 0.8 eV wider than the given order's.", "The electrons with a U may settle in several states, and this is the lowest that a search found in this cell."]}, "run_times": {"this_property": ["Our DFT code, r²SCAN+U single point with density of states (20 atoms, 120 k-points, 880-point k-mesh for the density of states, spin-polarised): 87 s on 16 vCPUs (AMD EPYC)."]}}